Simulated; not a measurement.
{"formula": "ZrTaIr6", "space_group": "P4/mmm", "property": "Mössbauer parameters", "of": {"nucleus": "193Ir"}, "method": {"name": "r²SCAN", "program": "dft", "known_error": "These runs use's own PAW data, which differ from the ground state's."}, "notes": ["Spin–orbit coupling is left out, which can move the gradients at and beside Ta and Ir. In our tests it moved some heavy elements' by next to nothing, and Bi's in Bi₂Se₃ by over half."], "caution": "Some of these results are doubtful; see the notes after them.", "values": {"sites": {"Ir1": {"isomer_shift_mm_per_s": 0.54, "quadrupole_splitting_mm_per_s": 0.58, "Vzz_1e21_V_per_m2": 3.43, "asymmetry": 0.78, "Vzz_axis": "at right angles to c (towards a neighbouring Zr)"}, "Ir2": {"isomer_shift_mm_per_s": 0.56, "quadrupole_splitting_mm_per_s": -0.49, "Vzz_1e21_V_per_m2": -3.19, "asymmetry": 0.18, "Vzz_axis": "at right angles to c"}}, "mean_isomer_shift_mm_per_s": 0.55}, "structure": {"cell": {"a": 5.557, "c": 3.92}, "sites": [["Zr", "1a", 0, 0, 0], ["Ta", "1c", 0.5, 0.5, 0], ["Ir", "2f", 0, 0.5, 0], ["Ir", "4k", 0.2552, 0.2552, 0.5]], "relaxed_in": "r²SCAN", "starting_structure": "a guess, made by putting other elements into another crystal's structure, and relaxing or resizing it with learned potentials"}, "ground_state": {"method": "r²SCAN", "program": "dft", "energy_above_hull_meV_per_atom": 0, "magnetic_order": "none"}, "notes_on_the_results": {"notes": ["The parameters are for atoms at rest. Velocities are for the γ ray of 73 keV. The splitting has the sign of eQVzz, for the ground level's tabulated quadrupole moment Q of +751 mb (Stone, IAEA, INDC(NDS)-0833, 2021). A site's number counts its element's sites in the structure's order.", "At Ir1, a coarser mesh of k-points changes the quadrupole splitting by 0.04 mm/s.", "At Ir2, a coarser mesh of k-points changes the quadrupole splitting by 0.03 mm/s.", "By Löwdin's projections in the DFT code, Ir1's d orbitals hold 7.91 electrons, and dxy + dx²−y² − (dxz + dyz)/2 − dz² is −0.07, with z along the axis of Vzz; Ir2's d orbitals hold 7.91 electrons, and dxy + dx²−y² − (dxz + dyz)/2 − dz² is +0.05, with z along the axis of Vzz. These counts move charge from anions to cations, so they compare only between sites with like neighbours, and to about 0.03 electron. A positive imbalance makes Vzz more positive, but uneven p orbitals, which aren't counted, often outweigh it.", "The isomer shift is against Ir metal, from the density at the nucleus by a straight line that is fitted to the measured shifts of 7 sites. So few sites make the known error itself unsure, and five of them are complex ions, which we calculated in salts of our own choice.", "The remaining notes are on the crystal's structure and ground state.", "An estimate puts this formula's other structure higher. It rests on a stored DFT result in the DFT code's r²SCAN."]}, "run_times": {"this_property": ["r²SCAN single point with electric field gradients (8 atoms, 3,328 k-points): 3.0 min on 4 vCPUs (Intel Xeon).", "r²SCAN single point with electric field gradients on a coarser k-mesh as a check (8 atoms, 1,568 k-points): 41 s on 4 vCPUs (Intel Xeon).", "r²SCAN single point (8 atoms, 784 k-points): 26 s on 4 vCPUs (AMD EPYC).", "Together these used 17 vCPU-minutes."]}}